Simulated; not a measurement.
{"formula": "K3Sr2USe6", "space_group": "C2/m", "property": "band gap", "method": {"name": "HSE06, without phonons or spin–orbit coupling", "program": "dft", "known_error": "We have no test on such magnets, and in our tests on four magnetic dioxides of actinides HSE06 missed the measured gap by 0.3 eV on average."}, "notes": ["Whether the gap is direct is judged in the zone of the magnetic cell, which is twice as large as the crystal's primitive cell and folds its bands.", "Spin–orbit coupling, which is left out, splits a partly filled f shell, and may change this gap markedly.", "The remaining notes are on the crystal's structure and ground state.", "A partly filled 5f shell has several states in r²SCAN, and a calculation can end in one that is up to 0.1 eV per atom above the lowest, with another gap and another ranking of the magnetic orders.", "The ground state's moments on uranium are the spins alone, without the orbital moments that spin–orbit coupling brings. The real moments on uranium, and their order, may be quite different, or they may vanish.", "r²SCAN puts the filled 5f levels of uranium too high and the empty ones too low, so the real gap may be much wider than r²SCAN's.", "r²SCAN+rVV10 can choose the wrong magnetic order, or give one to a crystal that really has none."], "caution": "The crystal's structure or ground state is in some doubt; see the notes after the results.", "values": {"band_gap_eV": 2.31, "gap_type": "indirect", "least_direct_gap_eV": 2.35, "band_gap_with_spin_orbit_eV": null}, "structure": {"cell": {"a": 7.57, "b": 13.094, "c": 7.92, "beta": 108.69}, "sites": [["K", "2a", 0, 0, 0], ["K", "4g", 0, 0.327, 0], ["Sr", "4h", 0, 0.1661, 0.5], ["U", "2d", 0, 0.5, 0.5], ["Se", "4i", 0.2708, 0, 0.713], ["Se", "8j", 0.2223, 0.3486, 0.7127]], "relaxed_in": "r²SCAN+rVV10", "starting_structure": "a calculated one from the Alexandria database"}, "ground_state": {"method": "r²SCAN+rVV10", "program": "dft", "energy_above_hull_meV_per_atom": 0, "band_gap_eV": 1.42, "band_gap_with_spin_orbit_eV": 1.21, "magnetic_order": "antiferromagnetic"}, "notes_on_the_results": {"notes": ["HSE06 with spin–orbit coupling isn't set up here for magnets. The change that the coupling makes in r²SCAN+rVV10 would leave a gap of 2.10 eV, but what it does to this partly filled shell there needn't hold in HSE06.", "The remaining notes are on the crystal's structure and ground state.", "The spins lie 7.6 Å or more apart and hardly couple, so they would be paramagnetic at all but the lowest temperatures.", "The ground state's band edges weren't searched for again with spin–orbit coupling, so its gap with that may be too wide."]}, "run_times": {"this_property": ["HSE06 single point with band energies, 2 runs (24 atoms, 12 k-points, bands at 7 k-points, spin-polarised): 20 to 29 min each on 32 vCPUs (Intel Xeon).", "PBEsol+U single point, 2 runs (24 atoms, 4 k-points, spin-polarised): 32 s to 13 min each on 4 vCPUs (Intel Xeon).", "PBEsol+U search for the lowest filling of the orbitals (24 atoms, 4 k-points, spin-polarised, light settings): 6.8 min on 4 vCPUs (Intel Xeon).", "Together these used 27 vCPU-hours."]}}